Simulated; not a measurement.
{"material": "Ru2B3", "space_group": "P6_3/mmc (194)", "method": "Plane-wave PAW DFT in our DFT code, on a perfect, fully ordered crystal, which may really be disordered, or stable only at another pressure or temperature. The main method, r²SCAN, relaxed it at 0 K within its space group, and searched its primitive cell for a lower electronic or magnetic state. Its Fermi surface is in r²SCAN, PBEsol, LAK (the meta-GGA of Lebeda, Aschebrock and Kümmel), HSE06 and r²SCAN with spin–orbit coupling, all from that structure and any moments, with no further search. Spin–orbit coupling is left out unless it's named. The interpolated bands were cut into sheets at a row of energies, for a thermal mean at 295 K, and Chambers's formula was summed over the electrons' semiclassical orbits on them, without magnetic breakdown. Except in any section on phonons, the scattering isn't calculated. Every state is assumed to have either the same mean free path λ or the same relaxation time, whose size then cancels from the weak-field Hall coefficient.", "definitions": "The Hall tensor R is that of E = (R B) × J, and is negative for electrons. Its mean is a third of its trace. The Hall density is 1/|eR|, from that mean, and counts the carriers only for a single round pocket. ρλ is the resistivity times an equal path, and its mean is that of the mean conductivity. The Hall mobility is the size of the mean R over the mean resistivity, so in an anisotropic metal it mixes directions. It's left out where the anisotropy is extreme, or puts it above the mobility for every choice of axes. The ballistic conductance is per area of the named plane. x lies along a, y in the plane of a and b, and z at right angles to both.", "tests": "Our tests, as shares of a Hall tensor's largest component (or of 0.5e-10 m³/C, if that is more), for assumed scattering: in the main method, finer meshes and sheets moved about 4,000 metals' tensors at 0 K by a median 0.3%, about one in 100 by over 10%, and the worst by 56%. Our own sum over the triangles stands in for the orbits where the usual sheets failed, where ρλ differs over tenfold between directions, or where the tensors at 0 and 295 K lie very far apart. In PBEsol, VASP with BoltzTraP2 repeated 131 cells of up to 8 atoms within a median 2.5% for equal paths and 5% for equal times, though a tenth were over about 20% off, and the worst 73%. The finer settings moved the mean transverse magnetoresistance at 100 T nm by a median 0.3% of itself and up to 20%, where it's over 0.001%. HSE06's k-mesh is twice as coarse as the others', and neither it nor the phonons' meshes were tested.", "lab_check": "Our Hall coefficients missed their lab check, which was fixed beforehand for equal paths. In 15 nonmagnetic compounds at room temperature, two of them silicides and none an aluminide, the main method's differed from the measured ones by a median 59%, with one sign wrong, and 5 of 14 elements' signs were wrong too. For equal times the compounds' differed by 57%, with no sign wrong. With the phonons' own scattering they differed by 39%, with no sign wrong, in the 14 that gave a value. Most of the measurements are of films or were read off figures, and three doubtful ones were left out. Other studies of three of our worst misses, which we looked for only afterwards, differ from those used by up to tenfold and lie nearer to ours, so these figures may overstate our errors up to twofold.", "series": ["The B–Ru system: Hall coefficients"], "doubts": ["Some of these results are doubtful; see the notes after them."], "with_the_phonons'_scattering": "Its phonons weren't calculated, so its stability is unchecked too.", "Hall_coefficient_at_295_K_for_assumed_scattering_1e-10_m3_C": {"r²SCAN": {"equal_mean_free_paths": {"field along a": 3.85, "field along c": -1.14, "mean": 2.19}, "equal_relaxation_times": {"field along a": 3.49, "field along c": 0.628, "mean": 2.54}}, "PBEsol": {"equal_mean_free_paths": {"field along a": 3.91, "field along c": -1.16, "mean": 2.22}, "equal_relaxation_times": {"field along a": 3.51, "field along c": 0.532, "mean": 2.52}}, "LAK": {"equal_mean_free_paths": {"field along a": 3.83, "field along c": -1.18, "mean": 2.16}, "equal_relaxation_times": {"field along a": 3.5, "field along c": 0.666, "mean": 2.56}}, "HSE06": {"equal_mean_free_paths": {"field along a": 3.77, "field along c": -1.09, "mean": 2.15}, "equal_relaxation_times": {"field along a": 3.4, "field along c": 0.702, "mean": 2.5}}, "r²SCAN with spin–orbit coupling": {"equal_mean_free_paths": {"field along a": 3.88, "field along c": -1.13, "mean": 2.21}, "equal_relaxation_times": {"field along a": 3.5, "field along c": 0.646, "mean": 2.55}}}, "its_mean_for_equal_paths": {"sign": "All 5 methods with a value have it positive, though they share that assumption.", "range_across_methods_1e-10_m3_C": 0.07, "as_percent_of_their_mean_size": 3.2}, "from_that_mean": {"r²SCAN": {"sign": "as of holes", "Hall_density_1e22_per_cm3": 2.86, "Hall_density_per_atom": 0.267, "Hall_mobility_for_each_nm_of_path_cm2_V_s": 1.48}, "PBEsol": {"sign": "as of holes", "Hall_density_1e22_per_cm3": 2.81, "Hall_density_per_atom": 0.263, "Hall_mobility_for_each_nm_of_path_cm2_V_s": 1.5}, "LAK": {"sign": "as of holes", "Hall_density_1e22_per_cm3": 2.89, "Hall_density_per_atom": 0.27, "Hall_mobility_for_each_nm_of_path_cm2_V_s": 1.46}, "HSE06": {"sign": "as of holes", "Hall_density_1e22_per_cm3": 2.91, "Hall_density_per_atom": 0.272, "Hall_mobility_for_each_nm_of_path_cm2_V_s": 1.46}, "r²SCAN with spin–orbit coupling": {"sign": "as of holes", "Hall_density_1e22_per_cm3": 2.83, "Hall_density_per_atom": 0.265, "Hall_mobility_for_each_nm_of_path_cm2_V_s": 1.49}}, "by_band_in_r²SCAN_for_equal_paths": {"about": "The bands near the Fermi level, upwards in energy, but for those with next to no part. Two that a screw axis sticks together on a face of the zone count as one.", "bands": [{"percent_of_the_conductivity": 34.9, "part_of_the_mean_Hall_coefficient_1e-10_m3_C": 2.7}, {"percent_of_the_conductivity": 65.1, "part_of_the_mean_Hall_coefficient_1e-10_m3_C": -0.518}]}, "magnetoresistance": {"about": "The rise of the resistivity in a field, in % and to no finer than 0.001, for equal paths. It depends only on the field times the path. A mean is over fields and currents along x, y and z. These values have no lab check.", "transverse_mean": {"r²SCAN": {"100 T nm": 0.29, "1000 T nm": 14.0}, "PBEsol": {"100 T nm": 0.29, "1000 T nm": 14.0}, "LAK": {"100 T nm": 0.31, "1000 T nm": 15.0}, "HSE06": {"100 T nm": 0.29, "1000 T nm": 14.0}, "r²SCAN with spin–orbit coupling": {"100 T nm": 0.31, "1000 T nm": 15.0}}, "longitudinal_mean": {"r²SCAN": {"100 T nm": 0.025, "1000 T nm": 0.99}, "PBEsol": {"100 T nm": 0.028, "1000 T nm": 1.1}, "LAK": {"100 T nm": 0.024, "1000 T nm": 0.95}, "HSE06": {"100 T nm": 0.02, "1000 T nm": 0.84}, "r²SCAN with spin–orbit coupling": {"100 T nm": 0.024, "1000 T nm": 0.96}}, "in_r²SCAN_at_100_T_nm": {"field along x": {"current along x": 0.032, "current along y": 0.077, "current along z": 0.47}, "field along y": {"current along x": 0.077, "current along y": 0.032, "current along z": 0.47}, "field along z": {"current along x": 0.34, "current along y": 0.34, "current along z": 0.009}}}, "Fermi_surface": {"r²SCAN": {"rho_lambda_1e-16_ohm_m2": {"along a": 13.1, "along c": 19.5, "mean": 14.7}, "mean_speed_1e5_m_s": 7.25, "ballistic_conductance_1e15_S_m2": {"(0001)": 0.349, "(10-10)": 0.505, "(11-20)": 0.538, "(10-11)": 0.517}}, "PBEsol": {"rho_lambda_1e-16_ohm_m2": {"along a": 13.2, "along c": 19.6, "mean": 14.8}, "mean_speed_1e5_m_s": 6.87, "ballistic_conductance_1e15_S_m2": {"(0001)": 0.346, "(10-10)": 0.503, "(11-20)": 0.537, "(10-11)": 0.515}}, "LAK": {"rho_lambda_1e-16_ohm_m2": {"along a": 13.2, "along c": 19.3, "mean": 14.8}, "mean_speed_1e5_m_s": 7.35, "ballistic_conductance_1e15_S_m2": {"(0001)": 0.354, "(10-10)": 0.502, "(11-20)": 0.533, "(10-11)": 0.515}}, "HSE06": {"rho_lambda_1e-16_ohm_m2": {"along a": 13.1, "along c": 19.6, "mean": 14.7}, "mean_speed_1e5_m_s": 8.58, "ballistic_conductance_1e15_S_m2": {"(0001)": 0.351, "(10-10)": 0.508, "(11-20)": 0.539, "(10-11)": 0.521}}, "r²SCAN with spin–orbit coupling": {"rho_lambda_1e-16_ohm_m2": {"along a": 13.1, "along c": 19.7, "mean": 14.8}, "mean_speed_1e5_m_s": 7.2, "ballistic_conductance_1e15_S_m2": {"(0001)": 0.338, "(10-10)": 0.506, "(11-20)": 0.537, "(10-11)": 0.517}}}, "at_0_K": {"Hall_coefficient_1e-10_m3_C": {"r²SCAN": {"equal_mean_free_paths": {"field along a": 3.85, "field along c": -1.15, "mean": 2.19}, "equal_relaxation_times": {"field along a": 3.49, "field along c": 0.609, "mean": 2.53}}}, "largest_change_of_a_component_with_finer_meshes_and_sheets_in_r²SCAN": {"equal_mean_free_paths": {"1e-10_m3_C": 0.004, "percent_of_the_largest_component": 0.1}, "equal_relaxation_times": {"1e-10_m3_C": 0.004, "percent_of_the_largest_component": 0.1}}}, "copper_calculated_likewise": {"Hall_coefficient_at_295_K_1e-10_m3_C": {"with_the_phonons'_scattering": {"r²SCAN": -0.399, "PBEsol": -0.389, "RPBE": -0.477}, "equal_mean_free_paths": {"r²SCAN": -0.357, "PBEsol": -0.358, "LAK": -0.35, "HSE06": -0.375}, "equal_relaxation_times": {"r²SCAN": -0.452, "PBEsol": -0.453, "LAK": -0.444, "HSE06": -0.472}}, "transverse_magnetoresistance_at_100_T_nm_percent": {"r²SCAN": 0.027, "PBEsol": 0.027, "LAK": 0.027, "HSE06": 0.028}}, "structure_in_r²SCAN": {"conventional_cell": {"lengths_A": [2.909, 2.909, 12.7621], "angles_deg": [90.0, 90.0, 120.0]}, "primitive_vectors_A": [[2.909, 0.0, 0.0], [-1.4545, 2.5193, 0.0], [0.0, 0.0, 12.7621]], "fractional_sites": [["Ru", 0.3333, 0.6667, 0.6399], ["Ru", 0.6667, 0.3333, 0.1399], ["Ru", 0.6667, 0.3333, 0.3601], ["Ru", 0.3333, 0.6667, 0.8601], ["B", 0.3333, 0.6667, 0.25], ["B", 0.6667, 0.3333, 0.75], ["B", 0.3333, 0.6667, 0.0308], ["B", 0.6667, 0.3333, 0.5308], ["B", 0.6667, 0.3333, 0.9692], ["B", 0.3333, 0.6667, 0.4692]]}, "notes_on_the_results": {"doubts": ["In HSE06 the program warned of a possible lower state, with a gap or unpaired spins, though true metals can get that warning too. None was searched for.", "For a field along at least one axis, the Hall coefficient's sign depends on the scattering."]}, "run_times": ["r²SCAN relaxation of the crystal, with a search for lower electronic states, in our DFT code (10 atoms): 98 s on 32 vCPUs (AMD EPYC 9755).", "r²SCAN Fermi sheets at 295 K, with their orbits in a magnetic field, in our DFT code (10 atoms): 50 s on 16 vCPUs (AMD EPYC 9755).", "r²SCAN Fermi sheets at 0 K, with their orbits in a magnetic field, in our DFT code, 2 runs (10 atoms): 9 to 31 s each on 16 vCPUs (AMD EPYC, Intel Xeon).", "PBEsol Fermi sheets at 295 K, with their orbits in a magnetic field, in our DFT code (10 atoms): 32 s on 16 vCPUs (Intel Xeon).", "LAK Fermi sheets at 295 K, with their orbits in a magnetic field, in our DFT code (10 atoms): 37 s on 16 vCPUs (Intel Xeon).", "HSE06 Fermi sheets at 295 K, with their orbits in a magnetic field, in our DFT code (10 atoms): 86 s on 16 vCPUs (AMD EPYC 9755).", "r²SCAN with spin–orbit coupling Fermi sheets at 295 K, with their orbits in a magnetic field, in our DFT code (10 atoms): 67 s on 16 vCPUs (Intel Xeon)."]}